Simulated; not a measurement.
{"material": "amorphous Sc₀.₅Si₀.₅O₁.₀₇N₀.₄₆ on GaN", "family": "amorphous insulators on GaN and silicon carbide", "design": {"channel": "GaN", "host": "Si", "guest": "Sc", "share": 0.5, "nitrogen": 0.3}, "what": "one cell of amorphous Sc₀.₅Si₀.₅O₁.₀₇N₀.₄₆", "formula": "Sc23N21O49Si23", "method": "Quenched from the melt with the learned potential PET-MAD, which also gave the vibrations, and relaxed with its cell in r²SCAN (our DFT code). The gap with vibrations is from one snapshot, so its difference from the gap at rest is noisy. A gap is at Γ. It passes over one filled level for every 20 anions, and up to as many empty ones that are spread over fewer than ten atoms. The optical permittivity is from r²SCAN in VASP.", "check_against_measurements": {"summary": "Barriers for holes were compared with 18 photoemission values from three groups, mostly of simple oxides on GaN. A change of insulator within one group's values was 0.63 eV off, against 1.03 eV for predicting no change, but among the metal oxides alone it was hardly better than predicting no change. Barriers for electrons failed the same check (1.6 eV off, no better than no change), and oxynitrides, the interface's own dipole and the other properties are unchecked.", "properties": {"barrier for holes": {"bar": "missed, with an error in a change of 0.63 eV, where 0.5 was allowed and predicting no change gives 1.03", "least_change_taken_as_resolved": "0.65 eV"}}, "failed": {"barrier for electrons": "an error in a change of 1.63 eV, against a bar of 0.50 and 1.60 for predicting no change"}}, "known_limit": "Against 12 measured cases on GaN and SiC, ten of this method's conduction edges were within about 0.8 eV, as often high as low. MgO's was about 3 eV too low, and that of an oxide of Al and Ti 1.5 eV too high. So a change in the barrier for electrons between insulators was no better than predicting none.", "caveats": ["By our own rule, a cell is partly crystallised if its cations' strongest Bragg peak is over half a perfect crystal's. Glassy ones have 0.15 to 0.4 of it, and some lie between.", "The hybrid's gaps of these glasses can miss those of real films by about 2 eV either way. Silica's is 9.9 eV against a measured 8.9 (Afanas'ev and Stesmans, 2000), and MgO's barriers on GaN are 2.3 eV for holes and 0.1 for electrons, against a measured 1.2 and 2.8 (Supardan and colleagues, 2019)."], "quench_ps": 13.8, "partly_crystallised": false, "density_g_cm3": 3.2, "optical_permittivity_zz": 3.876, "gap_ev": {"r2scan": 3.658, "hse06": 4.798, "dielectric_dependent_pbe0": 5.639, "dielectric_dependent_pbe0_with_vibrations": 5.429}, "cations": {"Sc": {"anions_around": 6.043, "median_bond_angstrom": 2.187}, "Si": {"anions_around": 4.0, "median_bond_angstrom": 1.67}}, "largest_force_left_ev_angstrom": 0.02, "structure_from_learned_potential": {"lattice_angstrom": [[11.285, 0.0, 0.0], [0.0, 11.285, 0.0], [0.0, 0.0, 11.285]], "sites_fractional": [["N", 0.0608, 0.3798, 0.4869], ["Sc", 0.3989, 0.9631, 0.6773], ["N", 0.6312, 0.9462, 0.1359], ["N", 0.907, 0.2988, 0.2742], ["Sc", 0.0352, 0.5147, 0.5976], ["O", 0.7186, 0.7078, 0.2656], ["Si", 0.8597, 0.2059, 0.3879], ["Si", 0.8486, 0.715, 0.2012], ["Si", 0.8575, 0.5025, 0.0257], ["O", 0.4634, 0.3511, 0.5162], ["O", 0.8641, 0.4908, 0.6745], ["Sc", 0.6385, 0.019, 0.3394], ["O", 0.7755, 0.397, 0.0727], ["Si", 0.5577, 0.0801, 0.0984], ["O", 0.4689, 0.6183, 0.2342], ["Si", 0.7565, 0.1486, 0.9277], ["Sc", 0.31, 0.7919, 0.8901], ["Si", 0.7261, 0.4143, 0.4222], ["N", 0.779, 0.2913, 0.5001], ["Si", 0.2572, 0.3635, 0.2479], ["N", 0.4069, 0.7948, 0.0582], ["N", 0.6433, 0.1839, 0.0222], ["O", 0.6798, 0.8112, 0.9288], ["O", 0.3618, 0.6232, 0.8809], ["O", 0.4428, 0.7995, 0.7443], ["Si", 0.3338, 0.6031, 0.2849], ["O", 0.6058, 0.6396, 0.0551], ["N", 0.419, 0.0474, 0.0588], ["Si", 0.5271, 0.6909, 0.7071], ["N", 0.2964, 0.7194, 0.3713], ["O", 0.641, 0.5068, 0.5062], ["Si", 0.9634, 0.7454, 0.4461], ["N", 0.4615, 0.5768, 0.6403], ["O", 0.0451, 0.6239, 0.4512], ["O", 0.9906, 0.9907, 0.0937], ["O", 0.7087, 0.9016, 0.4691], ["O", 0.1411, 0.1578, 0.0914], ["Sc", 0.1342, 0.5399, 0.0597], ["Si", 0.362, 0.9223, 0.1196], ["N", 0.7751, 0.1149, 0.3095], ["O", 0.5916, 0.3697, 0.697], ["Sc", 0.0888, 0.3612, 0.8443], ["Sc", 0.2652, 0.3732, 0.4987], ["N", 0.9987, 0.2444, 0.6953], ["Sc", 0.276, 0.0894, 0.9558], ["Sc", 0.5722, 0.1851, 0.6126], ["Si", 0.9416, 0.0397, 0.9675], ["O", 0.2338, 0.4172, 0.9576], ["O", 0.831, 0.8096, 0.096], ["O", 0.325, 0.9065, 0.505], ["N", 0.3116, 0.4686, 0.3423], ["Sc", 0.2961, 0.5416, 0.7345], ["O", 0.1277, 0.6954, 0.9468], ["O", 0.5832, 0.9937, 0.6515], ["Si", 0.0943, 0.6672, 0.81], ["Sc", 0.8183, 0.3157, 0.6799], ["O", 0.3094, 0.9654, 0.8291], ["O", 0.2181, 0.9442, 0.084], ["O", 0.2923, 0.2533, 0.3388], ["O", 0.6341, 0.757, 0.6242], ["Sc", 0.8111, 0.6428, 0.7293], ["Sc", 0.0055, 0.283, 0.1238], ["O", 0.6206, 0.6352, 0.8058], ["Sc", 0.2003, 0.7213, 0.5242], ["Sc", 0.4269, 0.6067, 0.0458], ["N", 0.7217, 0.2139, 0.7985], ["N", 0.1203, 0.4056, 0.1966], ["N", 0.1021, 0.5215, 0.7755], ["O", 0.3492, 0.3285, 0.1365], ["Si", 0.5321, 0.4547, 0.5932], ["O", 0.9018, 0.1875, 0.9799], ["Si", 0.3816, 0.8402, 0.3831], ["O", 0.3755, 0.928, 0.2661], ["Si", 0.3254, 0.2395, 0.7644], ["Sc", 0.4759, 0.2621, 0.3489], ["N", 0.1916, 0.1946, 0.8175], ["Si", 0.7328, 0.8975, 0.0335], ["O", 0.3043, 0.365, 0.6963], ["O", 0.9375, 0.7604, 0.3036], ["O", 0.4065, 0.1502, 0.6815], ["Sc", 0.5574, 0.7678, 0.1887], ["O", 0.5534, 0.1542, 0.2255], ["Sc", 0.1347, 0.0154, 0.4651], ["Sc", 0.5814, 0.3128, 0.8867], ["O", 0.844, 0.7101, 0.5233], ["Sc", 0.7234, 0.2626, 0.1918], ["N", 0.8069, 0.5924, 0.9178], ["Sc", 0.6837, 0.7083, 0.441], ["O", 0.48, 0.4373, 0.9844], ["O", 0.8069, 0.9051, 0.6856], ["N", 0.0198, 0.0162, 0.8459], ["O", 0.9867, 0.4332, 0.9907], ["Si", 0.6872, 0.9016, 0.6109], ["O", 0.2678, 0.6015, 0.1502], ["O", 0.8236, 0.5089, 0.3798], ["Si", 0.3612, 0.355, 0.9956], ["O", 0.2204, 0.5476, 0.5708], ["O", 0.9709, 0.7244, 0.7566], ["O", 0.1995, 0.7335, 0.729], ["N", 0.4001, 0.2461, 0.8976], ["Si", 0.117, 0.0272, 0.1526], ["O", 0.1227, 0.0174, 0.2918], ["N", 0.0511, 0.8476, 0.5109], ["Sc", 0.9899, 0.4545, 0.333], ["O", 0.9738, 0.1483, 0.4675], ["O", 0.5247, 0.809, 0.3776], ["Sc", 0.9813, 0.896, 0.6885], ["O", 0.1879, 0.1955, 0.5364], ["O", 0.1046, 0.0249, 0.6459], ["O", 0.6362, 0.3628, 0.3185], ["Si", 0.6791, 0.6674, 0.9377], ["O", 0.5409, 0.1315, 0.4527], ["Si", 0.053, 0.2451, 0.5485], ["Si", 0.0785, 0.1187, 0.7539], ["O", 0.9066, 0.5905, 0.1424], ["N", 0.7967, 0.0039, 0.9521]]}, "structure_after_r2scan": {"lattice_angstrom": [[11.379, 0.291, 0.049], [0.291, 11.255, -0.074], [0.049, -0.074, 11.183]], "sites_fractional": [["N", 0.0573, 0.3843, 0.4893], ["Sc", 0.3962, 0.9644, 0.6773], ["N", 0.6354, 0.9457, 0.137], ["N", 0.907, 0.3026, 0.2739], ["Sc", 0.0279, 0.526, 0.5969], ["O", 0.719, 0.7103, 0.2621], ["Si", 0.8668, 0.2082, 0.3869], ["Si", 0.8485, 0.7159, 0.1998], ["Si", 0.8585, 0.5014, 0.025], ["O", 0.4578, 0.3566, 0.5166], ["O", 0.861, 0.4967, 0.6753], ["Sc", 0.6548, 0.0219, 0.3363], ["O", 0.7814, 0.3966, 0.0724], ["Si", 0.5595, 0.0807, 0.0996], ["O", 0.4641, 0.6163, 0.2307], ["Si", 0.757, 0.1427, 0.9258], ["Sc", 0.3062, 0.7982, 0.8905], ["Si", 0.7252, 0.414, 0.4215], ["N", 0.7867, 0.295, 0.4989], ["Si", 0.2566, 0.3615, 0.2467], ["N", 0.414, 0.796, 0.0502], ["N", 0.6407, 0.1809, 0.0187], ["O", 0.6787, 0.8093, 0.9271], ["O", 0.3536, 0.6262, 0.8815], ["O", 0.4399, 0.8004, 0.7435], ["Si", 0.3304, 0.6017, 0.2822], ["O", 0.6055, 0.6367, 0.058], ["N", 0.4208, 0.052, 0.0661], ["Si", 0.5265, 0.6889, 0.7075], ["N", 0.2927, 0.7211, 0.371], ["O", 0.6367, 0.503, 0.51], ["Si", 0.9619, 0.7498, 0.4448], ["N", 0.4567, 0.5786, 0.6436], ["O", 0.0463, 0.6255, 0.442], ["O", 0.9972, 0.9825, 0.0944], ["O", 0.7046, 0.8947, 0.4648], ["O", 0.1352, 0.1546, 0.0921], ["Sc", 0.1295, 0.5441, 0.0622], ["Si", 0.3707, 0.9236, 0.1179], ["N", 0.7868, 0.1175, 0.3067], ["O", 0.5881, 0.3649, 0.6968], ["Sc", 0.0914, 0.3686, 0.838], ["Sc", 0.2619, 0.3744, 0.4975], ["N", 0.9995, 0.2477, 0.697], ["Sc", 0.2786, 0.0971, 0.9608], ["Sc", 0.5747, 0.1782, 0.62], ["Si", 0.9426, 0.0346, 0.971], ["O", 0.232, 0.4225, 0.9537], ["O", 0.8362, 0.8049, 0.09], ["O", 0.3261, 0.9091, 0.5043], ["N", 0.3099, 0.4674, 0.3385], ["Sc", 0.2912, 0.5451, 0.7358], ["O", 0.1159, 0.6977, 0.9537], ["O", 0.5789, 0.9881, 0.652], ["Si", 0.0877, 0.6743, 0.8147], ["Sc", 0.8176, 0.3214, 0.6807], ["O", 0.3107, 0.9712, 0.8329], ["O", 0.2274, 0.9446, 0.0818], ["O", 0.2976, 0.2528, 0.3389], ["O", 0.6393, 0.7495, 0.6281], ["Sc", 0.8085, 0.6539, 0.7315], ["Sc", 0.0035, 0.2863, 0.1202], ["O", 0.6154, 0.6318, 0.8102], ["Sc", 0.1963, 0.7199, 0.5237], ["Sc", 0.4267, 0.6096, 0.044], ["N", 0.7249, 0.2103, 0.7956], ["N", 0.1178, 0.4055, 0.1982], ["N", 0.0985, 0.5294, 0.7737], ["O", 0.3433, 0.3213, 0.1305], ["Si", 0.5279, 0.4539, 0.5947], ["O", 0.8935, 0.1815, 0.9898], ["Si", 0.3856, 0.8308, 0.3882], ["O", 0.3968, 0.9109, 0.2639], ["Si", 0.3227, 0.2392, 0.762], ["Sc", 0.4806, 0.2664, 0.3515], ["N", 0.1925, 0.1948, 0.8179], ["Si", 0.7353, 0.8943, 0.0304], ["O", 0.2947, 0.366, 0.6973], ["O", 0.9313, 0.7662, 0.3029], ["O", 0.4053, 0.1502, 0.6754], ["Sc", 0.5533, 0.7648, 0.1956], ["O", 0.5611, 0.1568, 0.2271], ["Sc", 0.1383, 0.0143, 0.4667], ["Sc", 0.579, 0.3109, 0.8856], ["O", 0.8493, 0.7082, 0.5258], ["Sc", 0.7276, 0.2607, 0.1879], ["N", 0.807, 0.5921, 0.9184], ["Sc", 0.6919, 0.6881, 0.4399], ["O", 0.4752, 0.4354, 0.9853], ["O", 0.8039, 0.904, 0.6814], ["N", 0.021, 0.0202, 0.8459], ["O", 0.9887, 0.4309, 0.9869], ["Si", 0.6853, 0.8945, 0.6078], ["O", 0.2652, 0.6022, 0.1471], ["O", 0.8108, 0.5176, 0.3814], ["Si", 0.3584, 0.357, 0.992], ["O", 0.2162, 0.5491, 0.5694], ["O", 0.9647, 0.7326, 0.7595], ["O", 0.1913, 0.739, 0.7339], ["N", 0.4009, 0.2466, 0.8925], ["Si", 0.1195, 0.0231, 0.152], ["O", 0.1314, 0.0123, 0.2915], ["N", 0.0464, 0.8504, 0.5107], ["Sc", 0.9864, 0.4581, 0.3328], ["O", 0.9818, 0.1506, 0.4661], ["O", 0.5237, 0.7824, 0.3927], ["Sc", 0.9793, 0.9021, 0.6892], ["O", 0.1896, 0.1956, 0.5362], ["O", 0.1094, 0.0236, 0.6471], ["O", 0.6382, 0.363, 0.3181], ["Si", 0.6763, 0.6657, 0.94], ["O", 0.5579, 0.1373, 0.4545], ["Si", 0.0547, 0.2485, 0.5494], ["Si", 0.081, 0.12, 0.7557], ["O", 0.9084, 0.5861, 0.1454], ["N", 0.8018, 0.9966, 0.9498]]}, "run_times": ["r²SCAN and HSE06 on the channel's crystal in our DFT code (4 atoms): 11 s on 16 vCPUs (Intel Xeon).", "melt, quench and vibrations of the glass with PET-MAD, 6 runs (116 atoms): 2,148 to 4,333 s each on 4 vCPUs (AMD EPYC).", "r²SCAN relaxation of the glass in our DFT code, 6 runs (116 atoms): 137 to 401 s each on 16 vCPUs (AMD EPYC, Intel Xeon).", "levels of the glass in our DFT code, once with HSE06 and twice with dielectric-dependent PBE0, 6 runs (116 atoms): 233 to 393 s each on 16 vCPUs (AMD EPYC, Intel Xeon).", "melt and quench of the insulator on the channel with PET-MAD, 10 runs (297 atoms): 944 to 4,767 s each on 16 vCPUs (AMD EPYC, Intel Xeon).", "r²SCAN relaxation of the stack in our DFT code, 10 runs (387 atoms): 344 to 1,534 s each on 16 vCPUs (AMD EPYC, Intel Xeon)."]}